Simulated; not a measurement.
{"property": "core-level binding energies and their shifts (XPS)", "surface": "bare C54-TiSi₂(001)", "species": "ZnEt2 (diethylzinc), adsorbed whole. Its Zn is bonded to 2 Si and 2 Ti of the surface; 2 of its H are each bonded to 1 Ti of the surface; 2 of its C are each bonded to 1 Ti of the surface.", "structure_from": "r²SCAN+rVV10 in our DFT code relaxed it, after a search with a learned potential. It's the lowest structure found in which the adsorbate stays whole, and its reactions, which may lead lower, weren't searched for. In that functional it lies at -2.32 eV from the clean slab and the free adsorbate.", "series": ["Core levels after adsorption of ZnEt2 on bare silicides and aluminides, changing the compound"], "slab": "The slab was cut from the bulk crystal, with 4 atomic layers. The lowest 2 are held at the bulk's places. Here its cell has 32 Ti, 64 Si, Zn, 4 C and 10 H in all, on 1.57 nm², which makes 0.64 of the added species per nm². This four-layer slab takes a slight (2×1) distortion, which is calculated and not a measured one. The clean face is metastable, as a rearranged form of a slab of 96 atoms lies about 1.1 eV lower in r²SCAN+rVV10.", "definition": "A binding energy is the energy that takes one electron out of that atom's core shell, with the other electrons relaxed and the nuclei held, as in the main line of an X-ray photoelectron spectrum (XPS). It counts from the Fermi level. For a shift from a gas, the clean face's work function is added. A shift is this line less the other, so that a positive one is a higher binding energy. Its initial-state part is the change in the depth of the shell's Kohn–Sham level without a hole, and its final-state part is the rest, which is negative where the hole is better screened. Satellites, multiplets and vibrations are left out.", "method": "Plane-wave PAW DFT in VASP 6.6.1, in r²SCAN, RPBE and PBEsol, all on that one structure, with a cutoff of 450 eV, real-space projectors, Gaussian smearing of 0.15 eV, a Γ-centred 3×3 mesh, and the Coulomb kernel cut off across the vacuum. The PAW files are Ti_sv, Si_GW, Zn, C and H. Each energy is the difference of two self-consistent total energies, with and without the hole (ΔSCF). The hole is spherical and has no spin, and the rest of the core is frozen. The runs have no spin. The electron goes to the Fermi level. Our own classical correction, for a charge and its mirror image with the calculated dipole, takes out the repulsion of the hole's periodic images. Charges are Bader's, from critic2, and count the hole's own. They're only a rough guide to a shift, since a hole makes its atom's basin swell, and the border between two atoms of one element moves easily. So a species' gain of Bader electrons overstates what the hole draws from the slab, most of all where its atom is bonded to the surface. A bond here is a distance within about 0.4 Å of the sum of two covalent radii.", "scale": "The calculation gives only differences, so each functional is made to match one measured line of each element, which no shift depends on: Zn 2p3/2 at 1021.8 eV from the Fermi level in zinc (as given by the X-Ray Data Booklet); C 1s at 290.84 eV in CH4 gas (as given by Wang and Chong, 2025); Ti 2p3/2 at 453.8 eV from the Fermi level in titanium (as given by the X-Ray Data Booklet); Si 2p3/2 at 107.1 eV in SiH4 gas (our estimate from the 107.3 eV that Ozaki et al., 2016 give for Si 2p, which we take for the doublet's centre).", "known_errors": "Our lab check was on faces of metals, clean and with atoms or small molecules. r²SCAN missed 19 measured shifts of the substrate's own top atoms by 0.07 eV on average, or 20% of their mean size (RPBE by 0.06 eV and PBEsol by 0.06 eV), and by 0.1 at most, and had the right sign in 15 of the 15 of 0.2 eV or more. It missed 34 binding energies by 0.20 eV on average, or 0.05% (RPBE by 0.26 eV and PBEsol by 0.27 eV), and by 0.7 at most. In a change of those from one species or surface to another it missed by 0.29 eV, or 23% of the changes' mean size. That met our own marks. It had no case like this one, with such a species on this sort of substrate, so these values' errors may be larger. The scale of Zn and Ti is set in a metallic crystal, and carries over to other materials less well. On such scales r²SCAN's binding energies of gases were off from measurements by -0.1 to +0.1 eV for Sn, -1.2 to -0.3 eV for Ti, -1.1 to -0.3 eV for Cr, +0.3 to +0.4 eV for Fe and +0.2 to +0.9 eV for Co (at most 0.3%), and no other element was tested. A distance between such a line and another element's has that error too, and shifts between like compounds should be surer. On the molecules by which we chose the PAW files, r²SCAN's shifts differed on average from those of all-electron PySCF, whose whole core relaxes, by 0.14 eV for Zn (6%; 3 molecules; 0.29 eV in the final-state part alone), 0.05 eV for C (1%; 10 molecules; 0.03 eV in the final-state part alone), 0.09 eV for Ti (3%; 3 molecules; 0.10 eV in the final-state part alone) and 0.18 eV for Si (7%; 6 molecules; 0.11 eV in the final-state part alone). In tests on Al, Cu or Ru, a line moved by 0.02 eV on average and 0.07 at most with the holes twice as far apart, at the same coverage (6 holes, in PBEsol); by 0.01 eV on average and 0.02 at most with a finer k-mesh (6 holes, in PBEsol); by 0.04 eV on average and 0.14 at most with a cutoff of 600 eV and exact projectors (6 holes, in r²SCAN). At the top of a tall species the holes' distance moved one by 0.11 eV. No thicker slab of a metal was tested. No shift of a surface species from a free molecule was checked against measurements, and such a one also has the error of the face's vacuum level. The lines are for this coverage, and include the field of the species in the other cells. In three PBEsol tests outside metals, a quarter of the coverage moved a line by 0.14 to 0.37 eV, or 14 to 27% of the species' change to the vacuum level. A line also depends on its structure: bonds 0.02 Å shorter moved one molecule's Hf 4f by 0.22 eV.", "substrate": {"about": "Its own lines are of a hole in a supercell of 108 atoms of the bulk crystal, at the slab's calculated lattice. The scales' crystals have lattices of their own, so even a pure metal's line can differ a little from the one that sets its scale.", "binding_energy_eV": {"Ti 2p3/2": {"r²SCAN": 453.35, "RPBE": 453.39, "PBEsol": 453.36}, "Si 2p3/2": {"r²SCAN": 98.97, "RPBE": 99.08, "PBEsol": 99.16}}, "clean_face's_work_function_eV": {"r²SCAN": 3.76, "RPBE": 3.66, "PBEsol": 3.84}, "work_function_with_the_species_in_r²SCAN_eV": 3.66}, "lines": [{"line": "Zn 2p3/2", "atom": "Zn1", "which_is": "Zn in ZnEt2, bonded to 2 C, and to 2 Si and 2 Ti of the surface", "atoms_like_it_with_itself": 1, "bond_lengths_ang": {"C": [2.04, 2.04], "surface Si": [2.42, 2.42], "surface Ti": [2.76, 2.76]}, "height_over_the_clean_face's_outermost_heavy_atom_ang": 1.7, "binding_energy_eV": {"r²SCAN": 1021.48, "RPBE": 1021.49, "PBEsol": 1021.51}, "shifts": [{"from": "free ZnEt2's Zn bonded to 2 C", "eV": {"r²SCAN": -3.18, "RPBE": -3.13, "PBEsol": -3.01}, "initial-state_part_in_r²SCAN_eV": 0.36, "final-state_part_in_r²SCAN_eV": -3.54}], "in_r²SCAN": {"bader_charge_without_and_with_the_hole_e": [0.43, 0.86], "species'_gain_of_bader_electrons_with_the_hole": 0.58, "correction_for_the_hole's_images_already_included_eV": -0.01}}, {"line": "C 1s", "atom": "C2", "which_is": "C in ZnEt2, bonded to 2 H, C and Zn, and to Ti of the surface", "atoms_like_it_with_itself": 2, "bond_lengths_ang": {"H": [1.1, 1.12], "C": [1.53], "Zn": [2.04], "surface Ti": [2.57]}, "height_over_the_clean_face's_outermost_heavy_atom_ang": 2.6, "binding_energy_eV": {"r²SCAN": 284.05, "RPBE": 284.09, "PBEsol": 284.18}, "shifts": [{"from": "free ZnEt2's C bonded to 2 H, C and Zn", "eV": {"r²SCAN": -1.64, "RPBE": -1.69, "PBEsol": -1.59}, "initial-state_part_in_r²SCAN_eV": 0.82, "final-state_part_in_r²SCAN_eV": -2.46}], "in_r²SCAN": {"bader_charge_without_and_with_the_hole_e": [-0.3, -1.13], "species'_gain_of_bader_electrons_with_the_hole": 0.51, "correction_for_the_hole's_images_already_included_eV": -0.03}}, {"line": "C 1s", "atom": "C3", "which_is": "C in ZnEt2, bonded to 3 H and C", "atoms_like_it_with_itself": 2, "bond_lengths_ang": {"H": [1.09, 1.09, 1.1], "C": [1.53]}, "height_over_the_clean_face's_outermost_heavy_atom_ang": 3.5, "binding_energy_eV": {"r²SCAN": 284.96, "RPBE": 284.98, "PBEsol": 284.93}, "shifts": [{"from": "free ZnEt2's C bonded to 3 H and C", "eV": {"r²SCAN": -1.65, "RPBE": -1.69, "PBEsol": -1.64}, "initial-state_part_in_r²SCAN_eV": 0.3, "final-state_part_in_r²SCAN_eV": -1.95}], "in_r²SCAN": {"bader_charge_without_and_with_the_hole_e": [0.02, -1.07], "species'_gain_of_bader_electrons_with_the_hole": 0.42, "correction_for_the_hole's_images_already_included_eV": -0.08}}, {"line": "Ti 2p3/2", "atom": "Ti4", "which_is": "surface Ti bonded to H and 8 Si, and to C and Zn of the species", "atoms_like_it_with_itself": 2, "bond_lengths_ang": {"H": [2.1], "Si": "2.57 to 3.03", "species C": [2.57], "species Zn": [2.76]}, "height_over_the_clean_face's_outermost_heavy_atom_ang": 0.1, "binding_energy_eV": {"r²SCAN": 454.08, "RPBE": 454.06, "PBEsol": 454.03}, "shifts": [{"from": "the substrate's own line", "eV": {"r²SCAN": 0.73, "RPBE": 0.66, "PBEsol": 0.67}, "initial-state_part_in_r²SCAN_eV": 1.11, "final-state_part_in_r²SCAN_eV": -0.38}], "in_r²SCAN": {"bader_charge_without_and_with_the_hole_e": [1.32, 0.92], "correction_for_the_hole's_images_already_included_eV": 0.0}}, {"line": "Si 2p3/2", "atom": "Si5", "which_is": "surface Si bonded to 4 Ti and 3 Si, and to Zn of the species", "atoms_like_it_with_itself": 2, "bond_lengths_ang": {"Ti": [2.5, 2.64, 2.74, 2.83], "Si": [2.53, 2.59, 2.6], "species Zn": [2.42]}, "height_over_the_clean_face's_outermost_heavy_atom_ang": 0.0, "binding_energy_eV": {"r²SCAN": 98.96, "RPBE": 99.06, "PBEsol": 99.18}, "shifts": [{"from": "the substrate's own line", "eV": {"r²SCAN": -0.01, "RPBE": -0.01, "PBEsol": 0.02}, "initial-state_part_in_r²SCAN_eV": 0.1, "final-state_part_in_r²SCAN_eV": -0.11}], "in_r²SCAN": {"bader_charge_without_and_with_the_hole_e": [-0.56, -1.09], "correction_for_the_hole's_images_already_included_eV": 0.0}}], "agreement_of_the_functionals": {"shifts_whose_sign_they_agree_on": 4, "shifts_whose_sign_they_disagree_on": 0, "other_shifts_within_0.1_eV_of_zero_in_one_or_more": 1, "their_mean_span": "0.09 eV, or 6% of the shifts' mean size"}, "clean_face's_top_atoms'_binding_energies_in_r²SCAN_eV": ["Si bonded to 2 Si and 4 Ti, 0.1 Å deep: 99.04", "Ti bonded to 8 Si, 0.1 Å deep: 453.74", "Ti bonded to 10 Si, 2.2 Å deep: 453.35", "Ti bonded to 10 Si, 2.1 Å deep: 453.68", "Si bonded to 2 Si and 5 Ti, 2.2 Å deep: 99.11"], "structure": {"about": "In Å, with z along the outward normal. The atoms with lines are numbered, and the rest of the species and the slab's nearest atoms follow.", "cell_ang": [[12.547, 0.0, 0.0], [-1.763, 12.492, 0.0], [0.0, 0.0, 21.0]], "atoms": ["Zn1 0.00 0.00 0.00", "C2 0.49 1.76 0.91", "C3 1.77 1.61 1.74", "Ti4 0.44 2.19 -1.63", "Si5 -1.62 0.38 -1.75", "C -1.77 -1.61 1.74", "C -0.49 -1.76 0.91", "H -1.98 -2.50 2.34", "H -1.70 -0.76 2.42", "H -2.64 -1.44 1.10", "H -0.53 -2.75 0.40", "H 0.38 -1.90 1.56", "H 2.65 1.44 1.10", "H 1.98 2.50 2.34", "H 1.70 0.76 2.42", "H -0.38 1.90 1.56", "H 0.53 2.75 0.40", "Ti -0.44 -2.19 -1.63", "Si 1.62 -0.38 -1.75", "Ti -1.80 1.57 -3.94", "Si -2.38 2.80 -1.76", "Si 0.93 1.00 -3.85", "Si -3.24 -1.64 -1.82", "Si -0.93 -1.00 -3.85", "Si -0.33 4.70 -1.77", "Ti -4.22 0.78 -1.82", "Si 0.01 3.58 -3.89", "Si 3.24 1.64 -1.82", "Si 2.20 4.65 -1.79", "Si 0.33 -4.70 -1.77", "Si -3.57 -0.51 -3.94", "Ti 2.71 3.13 -3.86", "Si -2.20 -4.65 -1.79"]}, "run_times": ["the ground state of a slab in VASP, in PBEsol and then RPBE and then r²SCAN (111 atoms): 2,874 s on 16 vCPUs (Intel Xeon).", "a core hole of a slab in VASP, in PBEsol and then RPBE and then r²SCAN, 5 runs (111 atoms): 2,417 to 4,144 s each on 16 vCPUs (AMD EPYC, Intel Xeon)."]}